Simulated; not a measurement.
{"material": "amorphous B₇₈H₂₂ at 1.967 g/cm³", "nominal_atomic_percent": {"B": 78.0, "H": 22.0}, "how_its_cells_were_made": "Learned potentials (NEPs) cooled 6 melts of about 118 atoms (starting temperature 2000 to 2400 K) at 4.5 to 19 K/ps, at the stated density. Of several coolings of each, the amorphous one of lowest energy was annealed by the learned potential PET-MAD. The amorphous ones were 6 from NEP89. VASP, in r²SCAN+rVV10 without spin, then relaxed each glass's atoms at 0 K. Springs hindered gas molecules from forming while it was hot. The density is an input. So fast a quench leaves far more dangling bonds than a real film has, and the composition may really crystallise or unmix.", "caution": "Some of these results are doubtful; see the notes after them.", "cell": "Number 1 of 6. One cell's values scatter about the glass's.", "atoms_in_the_cell": {"B": 92, "H": 26}, "structure": {"method": "A learned potential's quench, last relaxed in r²SCAN+rVV10 by our DFT code.", "cubic_cell_side_angstrom": 9.516, "positions_angstrom": {"B": [[1.75, 1.18, 3.87], [4.62, 2.75, 5.46], [6.56, 7.55, 2.09], [0.6, 0.25, 2.75], [3.79, 5.1, 0.53], [2.02, 7.21, 4.02], [9.24, 8.25, 2.82], [4.83, 4.2, 3.01], [2.13, 1.04, 0.39], [7.37, 2.4, 2.28], [8.42, 7.69, 8.2], [4.45, 0.84, 7.74], [2.36, 2.65, 3.22], [5.55, 1.16, 5.05], [7.52, 5.98, 2.03], [0.87, 4.18, 3.33], [6.86, 1.03, 6.28], [5.75, 7.07, 8.77], [2.43, 5.78, 3.21], [3.85, 5.14, 3.98], [2.27, 4.2, 0.38], [4.01, 5.81, 2.23], [7.17, 2.98, 7.06], [1.39, 8.14, 2.71], [5.56, 0.36, 3.55], [3.99, 2.59, 2.23], [8.97, 2.49, 1.51], [2.45, 8.12, 5.42], [2.4, 2.54, 1.28], [2.36, 5.83, 1.33], [6.46, 2.58, 5.3], [3.73, 2.38, 7.06], [0.95, 1.2, 5.48], [9.51, 1.33, 4.02], [5.3, 9.51, 6.32], [9.34, 7.16, 0.11], [9.05, 3.99, 0.51], [5.64, 8.1, 3.5], [7.45, 3.25, 0.75], [0.77, 1.39, 1.2], [8.9, 2.69, 3.29], [5.63, 8.11, 0.66], [7.7, 3.9, 5.56], [4.84, 4.14, 1.48], [8.35, 7.69, 1.55], [5.78, 1.35, 8.87], [0.91, 7.33, 5.4], [1.64, 7.08, 9.25], [9.0, 5.77, 1.13], [8.53, 9.46, 3.72], [1.73, 7.58, 1.19], [8.36, 8.66, 0.11], [5.89, 4.15, 7.97], [7.4, 5.16, 3.49], [8.72, 4.24, 4.22], [5.61, 0.45, 0.74], [9.05, 0.23, 5.29], [0.9, 5.06, 1.84], [2.35, 4.23, 4.26], [7.04, 6.83, 7.69], [6.6, 4.15, 2.09], [8.89, 8.08, 4.77], [4.16, 8.96, 2.95], [7.58, 4.99, 0.6], [2.53, 0.38, 5.26], [1.11, 9.06, 6.13], [4.79, 7.4, 2.09], [3.83, 3.34, 4.07], [6.51, 0.95, 2.16], [6.58, 2.8, 8.85], [7.04, 8.97, 1.2], [6.6, 5.56, 8.76], [0.34, 7.03, 3.81], [9.13, 5.65, 3.19], [7.34, 3.33, 3.75], [2.69, 8.88, 3.77], [8.35, 5.96, 8.49], [4.21, 8.99, 1.15], [6.84, 8.4, 8.52], [6.01, 3.93, 6.25], [0.93, 3.29, 1.85], [3.83, 3.31, 0.43], [3.96, 1.07, 6.0], [4.9, 5.67, 8.95], [4.73, 1.0, 2.17], [6.22, 0.22, 7.73], [2.58, 8.75, 0.31], [7.02, 9.11, 3.06], [7.32, 1.53, 7.94], [3.41, 0.26, 8.96], [4.44, 3.92, 7.05], [4.76, 2.85, 8.57]], "H": [[0.9, 2.12, 6.24], [0.74, 6.43, 6.18], [8.0, 0.42, 6.07], [6.77, 4.91, 5.81], [2.0, 4.26, 5.4], [8.33, 3.46, 6.77], [4.62, 6.81, 8.17], [6.76, 6.72, 6.54], [9.47, 3.74, 8.96], [5.22, 8.38, 6.01], [9.08, 0.06, 9.51], [9.0, 5.26, 7.8], [3.67, 4.82, 6.99], [6.74, 5.78, 4.23], [1.97, 6.7, 8.19], [2.87, 8.64, 8.56], [3.26, 7.68, 6.17], [1.78, 4.25, 8.83], [1.09, 9.09, 7.32], [8.43, 1.26, 8.24], [2.57, 2.54, 7.26], [9.05, 8.13, 7.33], [7.89, 7.57, 5.16], [0.88, 1.24, 9.41], [5.62, 7.42, 4.47], [4.3, 5.76, 4.89]]}}, "density": {"method": "It's an input.", "g_per_cm3": 1.97}, "pressure": {"method": "The static pressure at that density, in r²SCAN+rVV10 by our DFT code.", "known_error": "It was within 1.5 GPa of VASP's in 19 films. It depends on the quench, and isn't a prediction of a deposited film's stress.", "gpa": 0.5}, "thermal_conductivity": {"method": "Calculated by the harmonic theory of Allen and Feldman, in r²SCAN+rVV10 without spin, by our plane-wave PAW DFT code. That relaxed the cell's atoms again at its volume, to 0.003 eV/Å, and found its force constants by perturbation theory, at 500 eV and the k-point (¼, ¼, ¼). They were interpolated to 4×4×4 wavevectors. The long-ranged forces of the Born charges are left out in this cell, and the levels there are smeared by 0.05 eV. A mode's diffusivity sums its couplings to the others by the heat flux, and we gave that sum's delta function a Gaussian's standard deviation of 2.1 meV, which is four spacings of the lower half of the modes. The modes have Bose–Einstein statistics, and the structure is frozen at every temperature. Anharmonicity, the long free paths of sound waves, any electrons' heat and a film's interfaces are left out.", "known_error": "It failed its check, and can read far too low. For 17 films of silicon nitride, silicon and carbon at room temperature, it gave a median 0.7 of the measured value, and 0.4 to 1.0 for eight in ten. It told them apart no better than one constant does. Hydrogenated silicon came out at a third of the measured value, and a bulk diamond-like carbon at under a tenth. Three carbon films read 0.8 to 1.5 at room temperature, and 0.4 to 0.9 at 100 K.", "cautions": ["Some of these results are doubtful; see the notes after them."], "at_300_k_w_per_m_k": 1.06, "along_x_y_and_z_at_300_k_w_per_m_k": [1.2, 1.21, 0.774], "by_temperature_w_per_m_k": {"100 K": 0.375, "150 K": 0.603, "200 K": 0.793, "250 K": 0.944, "300 K": 1.06, "400 K": 1.22, "500 K": 1.32, "600 K": 1.38}, "notes_on_the_results": {"cautions": ["In this cell, halving or doubling the Gaussian changes the value at 300 K by 14%.", "In this cell, halving or doubling the Gaussian changes the value at 100 K by 36%.", "Its response to a field was very uneven, or off by over 10% by the program's estimate, so it was run again without the field."]}}, "notes_on_the_results": {"caution": ["Some or all of this glass's cells have partly unmixed, into domains about as wide as a cell. So the values can depend on the cell's size, and needn't be a uniform glass's."]}, "run_times": ["r²SCAN+rVV10 relaxation, perturbation theory with a field and Allen–Feldman sums in our DFT code (118 atoms): 496 s on 16 vCPUs (AMD EPYC).", "r²SCAN+rVV10 relaxation, perturbation theory and Allen–Feldman sums in our DFT code (118 atoms): 331 s on 16 vCPUs (AMD EPYC)."]}